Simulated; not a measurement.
{"formula": "CuNiMnO4", "space_group": "Imma", "property": "orbital make-up of the electronic states", "method": {"name": "r²SCAN+U (U = 3 eV on Cu, 2.4 eV on Ni and 1.7 eV on Mn), with Löwdin's projections of the states", "program": "our DFT code", "known_error": "In our tests on eleven compounds of Cr to Ni, VASP's U, which acts on other orbitals than our DFT code's, gave the d states 1 to 9 points more of the valence edge, in one made the lowest empty state another band's, and moved the d states' centre up by up to 0.4 eV and the anion's p down by up to 0.6 in the five where those were compared, while another choice of orbitals often changes a share by 10 to 60% of itself."}, "notes": ["Our DFT code projects the states on free atoms' orbitals, made orthogonal by Löwdin's method, and our own script averages over energy, so counts and shares are approximate.", "A shell's centre is the mean energy of the middle 80% of its filled states, over all its element's atoms, and its marks are the means around their 10% and 90% points. Its count includes its share of the bonds, so a formally empty shell has one too.", "What a shell has below the lowest energy that is counted, as in the 2s bands of N, O and F, is left out, so its count can be short.", "Energies are from the valence-band top, and states are counted down to −12 eV. A shell may have gaps between its marks, so its centre is a mean and needn't be a level. Weight in a distant band can pull a mark far out, and the centre too.", "The U lowers the filled states of the shell that it acts on and raises the empty ones, so these figures depend on its size.", "The shares of the highest filled and the lowest empty state are means over any states that are degenerate with them. Those within 0.3 eV can differ, since a flatter band nearby can outweigh that state.", "The rest of the states lies in shells that aren't named, such as most elements' outer s, or in no orbital, as between the atoms. Most metals' empty p shells aren't projected on, so their neighbours' counts and shares take in part of that weight.", "The remaining notes are on the crystal's structure and ground state.", "A non-collinear magnetic order, of which none was calculated, may be lower.", "In our tests on ten oxides and oxychlorides of divalent Cu, the gap in r²SCAN with a U missed measured ones by 0.4 eV on average, and was from 1.0 too narrow to 0.4 too wide.", "r²SCAN+U can choose the wrong magnetic order, or give one to a crystal that really has none.", "Where Cu is beyond divalent, the gap and the moments can be false: r²SCAN with a U gave both to LaCuO₃, whose films are paramagnetic metals (Wang et al., arXiv:2504.07369, 2025)."], "caution": "The crystal's structure or ground state is in some doubt; see the notes after the results.", "values": {"filled_shells": {"Cu 3d": {"electrons_per_atom": 9.2, "centre_eV": -3.55, "lower_mark_eV": -5.8, "upper_mark_eV": -1.4}, "Ni 3d": {"electrons_per_atom": 8.2, "centre_eV": -2.7, "lower_mark_eV": -5.6, "upper_mark_eV": -0.9}, "Mn 3d": {"electrons_per_atom": 4.8, "centre_eV": -4.54, "lower_mark_eV": -6.7, "upper_mark_eV": -2.0}, "O 2p": {"electrons_per_atom": 5.1, "centre_eV": -3.71, "lower_mark_eV": -6.2, "upper_mark_eV": -1.0}}, "shares_within_0.3_eV_of_the_valence_band_top_percent": {"O 2p": 59, "Ni 3d": 25, "Cu 3d": 10, "Mn 3d": 4, "the rest": 3}, "shares_within_0.3_eV_of_the_conduction_band_bottom_percent": {"Cu 3d": 61, "O 2p": 28, "Ni 3d": 4, "Mn 3d": 2, "the rest": 4}, "shares_of_the_highest_filled_state_percent": {"O 2p": 58, "Ni 3d": 24, "Cu 3d": 10, "Mn 3d": 6, "the rest": 2}, "shares_of_the_lowest_empty_state_percent": {"Cu 3d": 64, "O 2p": 22, "Mn 3d": 4, "Ni 3d": 4, "the rest": 5}}, "structure": {"cell": {"a": 5.828, "b": 5.712, "c": 8.551}, "sites": [["Cu", "4e", 0, 0.25, 0.6435], ["Ni", "4c", 0.25, 0.25, 0.25], ["Mn", "4a", 0, 0, 0], ["O", "8h", 0, 0.0091, 0.2213], ["O", "8i", 0.2207, 0.25, 0.0069]], "relaxed_in": "r²SCAN+U (U = 3 eV on Cu, 2.4 eV on Ni and 1.7 eV on Mn)", "starting_structure": "a calculated one, made by putting other elements into a structure from the Materials Project or the Crystallography Open Database and relaxing it with the learned potential PET-OMat"}, "ground_state": {"method": "r²SCAN+U", "program": "our DFT code", "energy_above_hull_meV_per_atom": 50, "magnetic_order": "antiferromagnetic", "kind_of_order_is_decided_in_this_method": false}, "notes_on_the_results": {"notes": ["The remaining notes are on the crystal's structure and ground state.", "The magnetic order is undecided, since the lowest states are too close to rank with confidence.", "The gap depends on the order: in r²SCAN+U and on the same k-points, another state, with a net moment of 4.0 μB per formula unit, has a gap that is 0.69 eV narrower.", "In its magnetic order, a distortion shifts atoms by up to 0.04 Å, which is averaged out in the structure that is given.", "The electrons with a U may settle in several states, and this is the lowest that a search found in this cell."]}, "run_times": {"this_property": ["Our DFT code, r²SCAN+U single point with density of states (28 atoms, 100 k-points, 700-point k-mesh for the density of states, spin-polarised): 4.3 min on 16 vCPUs (AMD EPYC)."]}}